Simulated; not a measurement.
{"formula": "CuAu5Ga2", "space_group": "Pbam", "property": "Mössbauer parameters", "of": {"nucleus": "197Au"}, "method": {"name": "r²SCAN", "program": "dft", "known_error": "Those of linear gold(I) were 11 to 38% too small, and those of square-planar gold(III) up to 1.9 mm/s off, most of all where the measured one is near zero."}, "notes": ["Spin–orbit coupling is left out, which can move the gradients at and beside Au. In our tests it moved some heavy elements' by next to nothing, and Bi's in Bi₂Se₃ by over half."], "caution": "Some of these results are doubtful; see the notes after them.", "structure": {"cell": {"a": 5.631, "b": 10.333, "c": 4.647}, "sites": [["Cu", "2a", 0, 0, 0], ["Au", "2c", 0, 0.5, 0], ["Au", "4g", 0.2053, 0.2481, 0], ["Au", "4h", 0.197, 0.0897, 0.5], ["Ga", "4h", 0.1764, 0.352, 0.5]], "relaxed_in": "r²SCAN", "starting_structure": "a calculated one from the Alexandria database"}, "values": {"sites": {"Au1": {"isomer_shift_mm_per_s": null, "quadrupole_splitting_mm_per_s": 0.87, "Vzz_1e21_V_per_m2": 8.14, "asymmetry": 0.17, "Vzz_axis": "along c"}, "Au2": {"isomer_shift_mm_per_s": null, "quadrupole_splitting_mm_per_s": 0.7, "Vzz_1e21_V_per_m2": 6.6, "asymmetry": 0.21, "Vzz_axis": "at 84° to its shortest bond (to Ga)"}, "Au3": {"isomer_shift_mm_per_s": null, "quadrupole_splitting_mm_per_s": 1.5, "Vzz_1e21_V_per_m2": 14.1, "asymmetry": 0.17, "Vzz_axis": "at 59° to its shortest bond (to Ga)"}}}, "ground_state": {"method": "r²SCAN", "program": "dft", "energy_above_hull_meV_per_atom": 61, "magnetic_order": "none"}, "notes_on_the_results": {"notes": ["The parameters are for atoms at rest. Velocities are for the γ ray of 77.3 keV. The splitting has the sign of eQVzz, for the ground level's tabulated quadrupole moment Q of +547 mb (Stone, IAEA, INDC(NDS)-0833, 2021). A site's number counts its element's sites in the structure's order.", "At Au1 the isomer shift comes out as −0.82 mm/s.", "At Au2 the isomer shift comes out as +1.47 mm/s.", "At Au2, a coarser mesh of k-points changes the quadrupole splitting by 0.05 mm/s.", "At Au3 the isomer shift comes out as +2.29 mm/s.", "By Löwdin's projections in the DFT code, Au1's d orbitals hold 9.72 electrons, and dxy + dx²−y² − (dxz + dyz)/2 − dz² is +0.02, with z along the axis of Vzz; Au2's d orbitals hold 9.68 electrons, and dxy + dx²−y² − (dxz + dyz)/2 − dz² is −0.06, with z along the axis of Vzz; Au3's d orbitals hold 9.66 electrons, and dxy + dx²−y² − (dxz + dyz)/2 − dz² is +0.01, with z along the axis of Vzz. These counts move charge from anions to cations, so they compare only between sites with like neighbours, and to about 0.03 electron. A positive imbalance makes Vzz more positive, but uneven p orbitals, which aren't counted, often outweigh it.", "The isomer shift is against a source in Pt, from the density at the nucleus by a straight line that is fitted to the measured shifts of 12 sites. It misses those by nearly a fifth of their range, so the shift isn't given as a value."]}, "run_times": {"this_property": ["r²SCAN single point with electric field gradients (16 atoms, 720 k-points): 2.6 min on 4 vCPUs (Intel Xeon).", "r²SCAN single point with electric field gradients on a coarser k-mesh as a check (16 atoms, 336 k-points): 1.8 min on 4 vCPUs (Intel Xeon).", "r²SCAN single point (16 atoms, 336 k-points): 35 s on 16 vCPUs (Intel Xeon).", "Together these used 27 vCPU-minutes."]}}